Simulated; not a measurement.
{"formula": "GeSb4Te4", "space_group": "P-3m1", "property": "electron–phonon coupling and superconductivity", "method": {"name": "An attempt at harmonic phonons and their coupling to the electrons by linear response in r²SCAN, without spin–orbit coupling, and then at the isotropic Eliashberg equations, with an assumed μ* of 0.13, the conventional value (arXiv:cond-mat/9604124), which we take at the phonons' root mean square energy", "program": "dft"}, "notes": ["The second relaxation and the linear response have no dispersion forces."], "caution": "Some of these results are doubtful; see the notes after them.", "structure": {"cell": {"a": 4.278, "c": 17.508}, "sites": [["Ge", "1a", 0, 0, 0], ["Sb", "2d", "1/3", "2/3", 0.2088], ["Sb", "2d", "1/3", "2/3", 0.5439], ["Te", "2c", 0, 0, 0.306], ["Te", "2d", "1/3", "2/3", 0.9049]], "relaxed_in": "r²SCAN+rVV10", "starting_structure": "a calculated one from the Materials Project"}, "values": {"electron_phonon_coupling_lambda": null, "superconducting_temperature_K": null}, "ground_state": {"method": "r²SCAN+rVV10", "program": "dft", "energy_above_hull_meV_per_atom": 23, "magnetic_order": "none"}, "notes_on_the_results": {"notes": ["No value is given. It is a semimetal or a poor metal, with a plasma energy of 0.5 eV in r²SCAN, whose few carriers depend too much on the functional and the mesh.", "The run's numbers follow all the same. They may be far off.", "The DFT code relaxed the crystal again in r²SCAN, where its volume is 3.7% larger, its cell's proportions change by 3% and its atoms move by up to 0.14 Å. Linear response gave its harmonic phonons and their coupling to the electrons, on a mesh that stands for a supercell 13 Å wide. The electrons' smearing of 0.4 eV, with which the phonons were calculated, can hide a weak charge-density wave. For the sums over the Fermi surface, the phonons and their coupling were interpolated onto a much denser mesh.", "Coupling: λ = 0.04, with 0.02 states per eV per atom at r²SCAN's Fermi level. The density of states is averaged over much less than 0.1 eV, and a mean over that range differs from it. The phonons that couple have a logarithmic mean of 4.8 meV and a root mean square of 9.2 meV, so λ⟨ω²⟩ = 3 meV². That product goes inversely as the mass of the atoms that move, so it weighs light atoms most, and compares the strength of scattering only between crystals of like masses. The highest phonon is 22.9 meV.", "Phonons under 6.9 meV give half of λ. By wavevector, the 1% of the zone that couples most strongly gives half. The three lowest of the 27 branches give 23%. By the atoms that move, Ge gives 0.00, Sb gives 0.02 and Te gives 0.02.", "Transition: the isotropic Eliashberg equations give none down to 0.1 K with an assumed repulsion of μ* = 0.13, or even 0.10.", "The coupling makes the electrons 1 + λ = 1.04 times as heavy, and with that their heat capacity over the temperature is γ = 0.40 mJ/(mol K²) per formula unit. The bands alone give a plasma energy of E = 0.5 eV and a Fermi speed of v = 0.39 × 10⁶ m/s, in the mean over directions. With no isotropic transition, no gap, penetration depth or coherence length is given.", "With an eighth of the points on the mesh for the Fermi surface, λ comes out 4% lower. The density of states on the mesh for the Fermi surface is 24% below the converged one, so λ is probably about as much too low. The figure that is given for the states at the Fermi level is the converged one, and not the mesh's. The phonons' own mesh wasn't refined. The phonons were calculated directly at none of the wavevectors that would double the primitive cell, so an instability there could be missed. Plainly interpolated, some phonons would be imaginary, and only their correction on a finer mesh of k-points makes them real, so λ is rougher than usual.", "The remaining notes are on the crystal's structure and ground state.", "The ground state's bands, in r²SCAN+rVV10, touch or overlap only slightly, and that functional can close a real gap."], "on_the_method": {"known_error": "In our tests on 39 superconductors it gave 0.3 to 5.5 times the measured transition temperature, and typically 1.3 times, on 20 its λ was typically 1.5 times the value inferred from experiment, and a few metals that hardly superconduct, or don't, got transitions of up to 12 K. Those runs had passed the checks that this one failed."}}, "run_times": {"this_property": ["r²SCAN single point (9 atoms, 36 k-points): 7 s on 4 vCPUs (Intel Xeon).", "r²SCAN relaxation, 2 runs (9 atoms): 14 s (225 k-points, 8 steps) and 15 s (441 k-points, 6 steps) on 16 vCPUs (AMD EPYC).", "r²SCAN DFPT electron–phonon coupling with its ground state, Boltzmann resistivity and Eliashberg equations (9 atoms, 243 k-points, 9-point q-mesh, 4,608-point fine k- and q-mesh): 3.1 h on 60 vCPUs (Intel Xeon).", "Together these used 184 vCPU-hours."]}}